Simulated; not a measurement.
{"title": "H* + H* → H₂(g), with one atom from each of two neighbouring top atoms that aren't dimerised (GeH–H and GeH–H) on H-covered Si(001)-2×1, with its top three layers of Ge", "sort": "recombinative desorption", "process": "epitaxy on Si from the vapour, or its doping, pretreatment or contamination", "equation": "H* + H* → H₂(g)", "surface": "H-covered Si(001)-2×1, with its top three layers of Ge: rows of dimers, of which one in eight is opened into two units like those of the dihydride. Each dangling bond bears H. The site is two neighbouring top atoms that aren't dimerised (Ge and Ge), which each bear H. Each also has an outer H. In this step one atom leaves each of the two, so that they can dimerise. Both can instead leave one of them, which for H₂ on Si has a far lower barrier, so this needn't be the face's own. In the equation, * marks a group on the surface.", "series": [{"series": "recombinative desorption, as the top layers change (reaction: H* + H* → H₂(g); crystal: Si; face: (001)-2×1; cover of the other sites: H; site: two neighbouring top atoms that aren't dimerised)", "what_changes": "the top layers", "here": "with its top three layers of Ge, with one atom from each of two neighbouring top atoms that aren't dimerised (GeH–H and GeH–H)"}, {"series": "recombinative desorption, as the site changes (reaction: H* + H* → H₂(g); crystal: Si; face: (001)-2×1; cover of the other sites: H; top layers: with its top three layers of Ge)", "what_changes": "the site", "here": "with one atom from each of two neighbouring top atoms that aren't dimerised (GeH–H and GeH–H)"}, {"series": "recombinative desorption, as the reaction changes (crystal: Si; face: (001)-2×1; cover of the other sites: H; site: two neighbouring top atoms that aren't dimerised; top layers: with its top three layers of Ge)", "what_changes": "the reaction", "here": "H* + H* → H₂(g), with one atom from each of two neighbouring top atoms that aren't dimerised (GeH–H and GeH–H)"}], "method": {"slab": "The slab has 7 atomic layers, and was built at the bulk's r²SCAN+rVV10 lattice constants. Its lowest two layers are held, as is the underside's ending of H. The top's reconstruction and cover were chosen, and weren't tested against others. For this record DFT relaxed all but the 64 held atoms of the slab's 162 (Ge₄₈Si₆₄H₅₀), in a periodic cell of 15.37 by 15.37 Å at 90° (2.36 nm²) that is 27.5 Å high.", "dft": "Plane-wave PAW DFT in our DFT code, with a cutoff of 510 eV (around which the plane waves fade out), the single k-point (0.25, 0.25), Gaussian smearing of 0.02 eV and a dipole correction. Each gas is one molecule in a box, at the same cutoff. Structures were converged on r²SCAN+rVV10's own forces, to 0.03 eV/Å unless a doubt says otherwise, by our optimiser, in which a learned potential only chooses the next point. Each energy is then a single point with a search for lower electronic states, magnetic ones included. The values in HSE06-D3(BJ), rev-vdW-DF2 and RPBE are such single points on r²SCAN+rVV10's structures, and not those methods' own minima or saddles. RPBE has no dispersion term, so can put a state that dispersion binds, as it does a large adsorbed molecule, far too high.", "search": "Paths were searched with the potential PET-MAD (PET-MAD-S 1.6, learned from r²SCAN without spin), with D3(BJ) added. From 1 choice of reacting atoms it relaxed 95 poses with the bonds half made, tried to climb from 1 of them to saddles, and drove the bonds from 10 other starts, and found 11 paths, repeats included. One of the lowest paths was then tried in DFT. Each saddle has a negative curvature in DFT, and was followed down on both sides. A lower path, or another reaction altogether, may exist.", "clusters": "A value “on a cluster” is the slab's in HSE06-D3(BJ), plus the named method's less HSE06-D3(BJ)'s on H16Ge8Si, which is cut from each structure around the reacting atoms, with H on its 12 cut bonds. A gas is its own cluster. Those runs are our DFT code's, all-electron and scalar-relativistic, with the functionals in x2c-TZVPPall with added diffuse functions, and with no counterpoise correction. Whatever the cluster leaves out, such as most of a molecule's binding by dispersion, stays the hybrid's.", "zero_point_terms": "They are harmonic, from the vibrations of 10 atoms at and around the reacting bonds, with all the others held. Each is for r²SCAN+rVV10's own states, and needn't suit a method whose value is between others."}, "known_errors": ["This sort of step missed our check against measurements. Against 6 measured barriers to the desorption of H₂ from Si, Ge and diamond, and of HCl and HBr from Ge, with zero-point terms added and the lowest of our mechanisms for each, r²SCAN+rVV10 was off by 0.33 eV on average (15% of their mean size), and too high in 4. On the same structures the error was 0.34 eV (15%) in HSE06-D3(BJ), 0.43 eV (19%) in rev-vdW-DF2, 0.49 eV (21%) in RPBE. Of 8 differences over 0.3 eV between those cases, r²SCAN+rVV10 had the right sign in 8, and was off by 0.63 eV (39%) on average. Most of the references rest on desorption peaks with an assumed prefactor, and are uncertain by about 15%. The largest misses, on diamond, are each for one mechanism. ", "In 94 random steps of this kind, a second search with two to four times the tries found a path more than 0.1 eV lower, or one with no barrier, in 6, where barriers averaged 1.0 eV. Six slower ones hadn't ended, and neither search can find a mechanism that wasn't among its routes.", "On our structures, mostly of non-metals, VASP's single points repeated 133 of r²SCAN+rVV10's barriers to 0.008 eV on average (1% of their mean size), and 159 reaction energies to 0.012 eV (1%). A finer k-mesh moved such values by under 0.01 eV on average (under 1%), and by 0.17 eV at most.", "Energies are electronic ones, extrapolated to no smearing, with no zero-point, thermal or entropy terms and no spin–orbit coupling. They hold for this slab and coverage, and the slab's size wasn't varied for this case."], "reacting_bonds": {"site_and_mechanism": "the two groups join and leave", "bonds_to_form": ["H161–H162"], "bonds_to_break": ["Ge11–H161", "Ge12–H162"], "pairs_that_the_search_drew_together": ["Ge11–Ge12"]}, "outcome": "One saddle was found on the path.", "values": [{"quantity": "barrier", "definition": "The energy of the saddle less that of the surface before the step.", "eV": {"r²SCAN+rVV10": 2.17, "HSE06-D3(BJ)": 2.2, "rev-vdW-DF2": 1.98, "RPBE": 1.95, "ωB97M-V on a cluster": null}, "agreement": "The slab's 3 methods with dispersion span 0.22 eV, or 10% of r²SCAN+rVV10's value.", "zero_point_term_to_add_eV": {"r²SCAN+rVV10": -0.15}}, {"quantity": "reverse barrier", "definition": "The energy of the saddle less that of the path's end.", "eV": {"r²SCAN+rVV10": 2.27, "HSE06-D3(BJ)": 2.28, "rev-vdW-DF2": 2.16, "RPBE": 2.29, "ωB97M-V on a cluster": null}, "agreement": "The slab's 3 methods with dispersion span 0.12 eV, or 5% of r²SCAN+rVV10's value.", "zero_point_term_to_add_eV": {"r²SCAN+rVV10": -0.04}}, {"quantity": "reaction energy", "definition": "The energy of the products apart less that of the surface before the step. It's negative where the step releases energy. The surface after was relaxed from this path's end, and may not be in its lowest form.", "eV": {"r²SCAN+rVV10": -0.06, "HSE06-D3(BJ)": -0.02, "rev-vdW-DF2": -0.14, "RPBE": -0.36, "ωB97M-V on a cluster": 0.02}, "agreement": "The slab's 3 methods with dispersion agree on the sign, and span 0.12 eV. RPBE, without dispersion, has the same sign as r²SCAN+rVV10.", "zero_point_term_to_add_eV": {"r²SCAN+rVV10": -0.13}}, {"quantity": "reaction energy before anything leaves", "definition": "The energy of the path's end less that of the surface before the step.", "eV": {"r²SCAN+rVV10": -0.09, "HSE06-D3(BJ)": -0.08, "rev-vdW-DF2": -0.19, "RPBE": -0.34, "ωB97M-V on a cluster": -0.03}, "agreement": "The slab's 3 methods with dispersion agree on the sign, and span 0.11 eV. RPBE, without dispersion, has the same sign as r²SCAN+rVV10.", "zero_point_term_to_add_eV": {"r²SCAN+rVV10": -0.1}}, {"quantity": "desorption energy of what leaves", "definition": "The energy of the products apart less that of the path's end. It includes the surface's relaxation afterwards, and no barrier to it was searched for.", "eV": {"r²SCAN+rVV10": 0.03, "HSE06-D3(BJ)": 0.06, "rev-vdW-DF2": 0.04, "RPBE": -0.02, "ωB97M-V on a cluster": 0.05}, "agreement": "The slab's 3 methods with dispersion agree on the sign, and span 0.03 eV.", "zero_point_term_to_add_eV": {"r²SCAN+rVV10": -0.03}}], "rate_constants": {"about": "log₁₀ of rates in s⁻¹ over one saddle at one site, by harmonic transition-state theory. Each takes its method's energies, and r²SCAN+rVV10's quantum vibrations of the atoms that the zero-point terms cover, with those under 50 cm⁻¹ raised to that. The spread is that of the methods with dispersion. It isn't the whole error, since tunnelling, other paths, anharmonic motion and the other atoms' entropy are left out. None is given where a barrier is too low for the theory, or from a molecule that the method binds by under 3kT. They haven't been checked against measurements, and aren't rates of growth or etching.", "tables": [{"of": "From the surface before the step over the saddle.", "rates": [{"celsius": 400, "log10_per_second": {"r²SCAN+rVV10": -0.4, "HSE06-D3(BJ)": -0.6, "rev-vdW-DF2": 1.0, "RPBE": 1.2}, "spread_in_decades": 1.6}, {"celsius": 600, "log10_per_second": {"r²SCAN+rVV10": 3.3, "HSE06-D3(BJ)": 3.1, "rev-vdW-DF2": 4.4, "RPBE": 4.6}, "spread_in_decades": 1.3}, {"celsius": 800, "log10_per_second": {"r²SCAN+rVV10": 5.6, "HSE06-D3(BJ)": 5.5, "rev-vdW-DF2": 6.6, "RPBE": 6.7}, "spread_in_decades": 1.1}, {"celsius": 1000, "log10_per_second": {"r²SCAN+rVV10": 7.2, "HSE06-D3(BJ)": 7.1, "rev-vdW-DF2": 8.0, "RPBE": 8.1}, "spread_in_decades": 0.9}]}]}, "notes": ["ωB97M-V on a cluster gave no energy for the saddle. A closed shell or a doublet on the cluster can't stand for the slab's spin."], "states": {"about": "All of these are r²SCAN+rVV10's, unless a key names another method. An atom's number is its place in the cell, and a bonded neighbour is any atom within about 1.3 times the sum of the covalent radii, which at a saddle can be a mere contact. Energies count from the surface before the step, with any arriving gas far away. An imaginary wavenumber is from DFT's curvature along a direction that the optimiser's model gave, so its size is a lower limit. Stiff vibrations are the harmonic ones above 1300 cm⁻¹, of the atoms around the reacting bonds alone. Bader's charges are left out where their basins were doubtful, and on a slab with covalent bonds between like atoms, where their signs can mislead. Löwdin's are on another scale, and are too positive by the electrons that their orbitals miss, as their mean shows. Atoms' moments are Hirshfeld's. A slab's gap and edges are those of the whole thin slab at its k-points, surface states and underside included, so they aren't the material's own. Those points omit Γ, so they can overstate even the slab's gap, and serve only to compare states. Where a molecule has no bound empty level, its LUMO is a state of its box. The dipole is the whole cell's, and is positive where its positive end is on top.", "in_order": [{"state": "the surface before the step", "is": "a minimum", "energy_eV": 0.0, "lengths_Å": {"H161–H162": 2.2, "Ge11–H161": 1.53, "Ge12–H162": 1.53, "Ge11–Ge12": 4.18}, "stiff_vibrations_per_cm": [2084, 2085, 2102, 2118], "bonded_neighbours_Å": {"Ge11": "H161 1.53, H145 1.53, Ge27 2.40, Ge23 2.40", "Ge12": "H162 1.53, H146 1.53, Ge24 2.40, Ge28 2.40", "H161": "Ge11 1.53", "H162": "Ge12 1.53"}, "loewdin_charges_e": {"Ge11": 0.17, "Ge12": 0.17, "H161": -0.03, "H162": -0.03, "mean of all atoms": 0.03}, "gap_eV": {"r²SCAN+rVV10": 1.8, "HSE06-D3(BJ)": 2.23}, "band_edges_from_the_vacuum_eV": {"r²SCAN+rVV10": {"highest_filled": -5.02, "lowest_empty": -3.21}, "HSE06-D3(BJ)": {"highest_filled": -5.22, "lowest_empty": -2.99}}, "dipole_e_Å": 0.25}, {"state": "the path's start", "is": "a minimum", "energy_eV": 0.0, "lengths_Å": {"H161–H162": 2.19, "Ge11–H161": 1.53, "Ge12–H162": 1.53, "Ge11–Ge12": 4.18}}, {"state": "the saddle", "is": "a saddle", "energy_eV": 2.17, "lengths_Å": {"H161–H162": 0.76, "Ge11–H161": 2.55, "Ge12–H162": 2.59, "Ge11–Ge12": 4.24}, "angles_deg": {"Ge11–H161–H162": 136, "Ge12–H162–H161": 129}, "imaginary_wavenumber_per_cm": 372, "stiff_vibrations_per_cm": [1993, 1997, 3885], "bonded_neighbours_Å": {"Ge11": "H145 1.55, Ge27 2.40, Ge23 2.40", "Ge12": "H146 1.55, Ge24 2.40, Ge28 2.40", "H161": "H162 0.76", "H162": "H161 0.76"}, "loewdin_charges_e": {"Ge11": 0.09, "Ge12": 0.09, "H161": 0.02, "H162": 0.03, "mean of all atoms": 0.03}, "moments_muB": {"cell": 0.0, "Ge11": -0.51, "Ge12": 0.51}, "gap_eV": {"r²SCAN+rVV10": 1.12, "HSE06-D3(BJ)": 1.49}, "dipole_e_Å": 0.23}, {"state": "the path's end", "is": "a minimum", "energy_eV": -0.09, "lengths_Å": {"H161–H162": 0.74, "Ge11–H161": 3.77, "Ge12–H162": 3.92, "Ge11–Ge12": 2.48}, "stiff_vibrations_per_cm": [2061, 2067, 4416], "bonded_neighbours_Å": {"Ge11": "H145 1.54, Ge23 2.40, Ge27 2.41, Ge12 2.48", "Ge12": "H146 1.54, Ge24 2.41, Ge28 2.41, Ge11 2.48", "H161": "H162 0.74", "H162": "H161 0.74"}, "loewdin_charges_e": {"Ge11": 0.1, "Ge12": 0.1, "H161": 0.03, "H162": 0.04, "mean of all atoms": 0.03}, "gap_eV": {"r²SCAN+rVV10": 1.77, "HSE06-D3(BJ)": 2.19}, "dipole_e_Å": 0.26}, {"state": "the surface after the step", "is": "a minimum", "lengths_Å": {"Ge11–Ge12": 2.48}, "stiff_vibrations_per_cm": [2060, 2065], "bonded_neighbours_Å": {"Ge11": "H145 1.54, Ge23 2.40, Ge27 2.41, Ge12 2.48", "Ge12": "H146 1.54, Ge24 2.41, Ge28 2.41, Ge11 2.48"}, "loewdin_charges_e": {"Ge11": 0.1, "Ge12": 0.1, "mean of all atoms": 0.03}, "gap_eV": {"r²SCAN+rVV10": 1.77, "HSE06-D3(BJ)": 2.19}, "band_edges_from_the_vacuum_eV": {"r²SCAN+rVV10": {"highest_filled": -5.0, "lowest_empty": -3.24}, "HSE06-D3(BJ)": {"highest_filled": -5.2, "lowest_empty": -3.01}}, "dipole_e_Å": 0.25}, {"state": "the leaving gas", "is": "a molecule of H₂", "lengths_Å": {"H161–H162": 0.74}, "stiff_vibrations_per_cm": [4429], "bonded_neighbours_Å": {"H161": "H162 0.74", "H162": "H161 0.74"}, "loewdin_charges_e": {"H161": 0.04, "H162": 0.04, "mean of all atoms": 0.04}, "homo_lumo_gap_eV": {"r²SCAN+rVV10": 10.91, "HSE06-D3(BJ)": 11.49}}]}, "structures": {"about": "Positions in Å of the reacting groups and the atoms that hold them, with the vacuum along +z. The slab is periodic in its plane, so two bonded atoms may be printed a cell apart. The minima and saddles are r²SCAN+rVV10's.", "the path's start": "Ge11 7.52 7.69 15.32; Ge12 11.70 7.69 15.32; Ge23 7.73 5.76 13.91; Ge24 11.49 5.76 13.91; Ge27 7.73 9.61 13.91; Ge28 11.49 9.61 13.91; H145 6.11 7.69 15.93; H146 13.11 7.69 15.93; H161 8.52 7.69 16.48; H162 10.71 7.69 16.48", "the saddle": "Ge11 7.49 7.69 15.32; Ge12 11.74 7.68 15.32; Ge23 7.73 5.76 13.91; Ge24 11.48 5.75 13.91; Ge27 7.73 9.62 13.91; Ge28 11.49 9.62 13.91; H145 6.04 7.68 15.87; H146 13.19 7.68 15.85; H161 9.23 7.79 17.19; H162 9.99 7.78 17.23", "the path's end": "Ge11 8.37 7.68 15.22; Ge12 10.85 7.69 15.22; Ge23 7.78 5.77 13.90; Ge24 11.44 5.77 13.90; Ge27 7.77 9.61 13.90; Ge28 11.44 9.61 13.91; H145 7.77 7.67 16.63; H146 11.45 7.68 16.63; H161 9.02 9.67 18.36; H162 9.76 9.63 18.44"}, "run_times": ["relaxations with the learned potential PET-MAD and D3(BJ) (162 atoms): 51 s on 8 vCPUs (AMD EPYC).", "search for the step's paths with the learned potential PET-MAD and D3(BJ) (162 atoms): 1,370 s on 16 vCPUs (AMD EPYC).", "r²SCAN+rVV10 relaxation in our DFT code, with the learned potential PET-MAD choosing the steps, 2 runs (160 to 162 atoms): 81 to 85 s each on 16 vCPUs (AMD EPYC).", "r²SCAN+rVV10 single point in our DFT code, with a search for lower electronic states, 6 runs (160 to 162 atoms): 144 to 570 s each on 16 vCPUs (AMD EPYC).", "r²SCAN+rVV10 search for saddles and their ends in our DFT code, with the learned potential PET-MAD choosing the steps (162 atoms): 11,297 s on 16 vCPUs (Intel Xeon).", "r²SCAN+rVV10 relaxation of a molecule in our DFT code, with the learned potential PET-MAD choosing the steps (2 atoms): 34 s on 8 vCPUs (Intel Xeon).", "r²SCAN+rVV10 single point of a molecule in our DFT code, with a search for lower electronic states (2 atoms): 27 s on 8 vCPUs (Intel Xeon).", "rev-vdW-DF2 single point of a molecule in our DFT code, with a search for lower electronic states (2 atoms): 18 s on 8 vCPUs (Intel Xeon).", "RPBE single point of a molecule in our DFT code, with a search for lower electronic states (2 atoms): 12 s on 8 vCPUs (Intel Xeon).", "HSE06-D3(BJ) single point of a molecule in our DFT code, with a search for lower electronic states (2 atoms): 21 s on 8 vCPUs (Intel Xeon).", "rev-vdW-DF2 single point in our DFT code, with a search for lower electronic states (162 atoms): 274 s on 16 vCPUs (Intel Xeon).", "RPBE single point in our DFT code, with a search for lower electronic states (162 atoms): 225 s on 16 vCPUs (Intel Xeon Platinum 8488C).", "HSE06-D3(BJ) single point in our DFT code, with a search for lower electronic states (162 atoms): 899 s on 16 vCPUs (AMD EPYC 9R45).", "rev-vdW-DF2 single points on 3 structures in our DFT code, with a search for lower electronic states (162 atoms): 1,013 s on 16 vCPUs (Intel Xeon).", "RPBE single points on 3 structures in our DFT code, with a search for lower electronic states (162 atoms): 325 s on 16 vCPUs (AMD EPYC).", "HSE06-D3(BJ) single points on 3 structures in our DFT code, with a search for lower electronic states (162 atoms): 4,532 s on 32 vCPUs (Intel Xeon).", "r²SCAN+rVV10 force constants by finite differences in our DFT code, 4 runs (160 to 162 atoms): 901 to 4,255 s each on 16 vCPUs (AMD EPYC, Intel Xeon, Intel Xeon 6975P-C).", "r²SCAN+rVV10 force constants by finite differences in our DFT code (2 atoms): 44 s on 8 vCPUs (Intel Xeon).", "single points of a molecule or a capped cluster in HSE06-D3(BJ), ωB97M-V, r²SCAN+rVV10, in a triple-zeta basis, in our DFT code, 4 runs (2 to 25 atoms): 4 to 81 s each on 8 vCPUs (AMD EPYC 9755)."]}